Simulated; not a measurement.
{"formula": "Ir2AlB2", "space_group": "I4/mmm", "property": "electric field gradients and quadrupole couplings", "method": {"name": "r²SCAN", "program": "dft", "known_error": "These runs use's own PAW data, which differ from the ground state's."}, "notes": ["The gradients are for atoms at rest. Vzz is the tensor's principal value of largest size. A coupling is the size of eQVzz/h, for the isotope's tabulated quadrupole moment Q (Stone, IAEA, INDC(NDS)-0833, 2021).", "Spin–orbit coupling is left out, which can move the gradients at and beside Ir. In our tests it moved some heavy elements' by next to nothing, and Bi's in Bi₂Se₃ by over half."], "caution": "Some of these results are doubtful; see the notes after them.", "values": {"sites": {"Ir": {"Vzz_1e21_V_per_m2": -13.1, "asymmetry": 0.0, "Vzz_axis": "along c", "isotope": "191Ir", "quadrupole_coupling_size_MHz": 259, "highest_NQR_line_MHz": 130}, "Al": {"Vzz_1e21_V_per_m2": 0.71, "asymmetry": 0.0, "isotope": "27Al", "quadrupole_coupling_size_MHz": 2.51, "highest_NQR_line_MHz": 0.752}, "B": {"Vzz_1e21_V_per_m2": -1.17, "asymmetry": 0.0, "isotope": "11B", "quadrupole_coupling_size_MHz": 1.14, "highest_NQR_line_MHz": 0.572}}}, "structure": {"cell": {"a": 3.05, "c": 12.134}, "sites": [["Ir", "4e", 0, 0, 0.3767], ["Al", "2a", 0, 0, 0], ["B", "4d", 0, 0.5, 0.25]], "relaxed_in": "r²SCAN", "starting_structure": "a calculated one from the Alexandria database"}, "ground_state": {"method": "r²SCAN", "program": "dft", "energy_above_hull_meV_per_atom": 57, "magnetic_order": "none"}, "notes_on_the_results": {"notes": ["By Löwdin's projections in the DFT code, Ir's d orbitals hold 7.93 electrons, and dxy + dx²−y² − (dxz + dyz)/2 − dz² is +0.23, with z along the axis of Vzz. These counts move charge from anions to cations, so they compare only between sites with like neighbours, and to about 0.03 electron. A positive imbalance makes Vzz more positive, but uneven p orbitals, which aren't counted, often outweigh it.", "The gradient at Ir is less sure than the known error says.", "At Al and B, a coarser mesh of k-points may change the gradient by up to a quarter, or by 0.04 × 10²¹ V/m² where it is small."]}, "run_times": {"this_property": ["r²SCAN single point with electric field gradients (5 atoms, 8,000 k-points): 14 s on 4 vCPUs (Intel Xeon).", "r²SCAN single point with electric field gradients on a coarser k-mesh as a check (5 atoms, 3,087 k-points): 8 s on 4 vCPUs (Intel Xeon).", "r²SCAN single point (5 atoms, 1,600 k-points): 8 s on 4 vCPUs (AMD EPYC).", "Together these used 2.0 vCPU-minutes."]}}